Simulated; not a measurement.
{"formula": "ZrS2", "space_group": "P-3m1", "property": "the electronic and static permittivities, Born charges and optical vibrations at Γ", "method": {"name": "the dielectric response, starting from the crystal as relaxed in PBEsol", "program": "our DFT code", "run_in": "PBEsol", "as_run": ["Our DFT code calculated the response to a field and the vibrations at Γ by perturbation theory in PBEsol, for the relaxed crystal. The k-mesh may be coarse for the vibrations. It wasn't refined further, since a small error in their forces would change the static permittivity by under 4%."], "by_quantity": ["birefringence: PBEsol, of the electrons alone, at long wavelengths; in size", "refractive index: PBEsol, of the electrons alone, at long wavelengths"], "in_general": "Perturbation theory gives the electronic permittivity and, except in most magnets, the Born charges. Where it can't take the ground state's functional, another stands in. Harmonic vibrations give the ions' part. Against measurements, r²SCAN's electronic permittivity was typically 5% off (HSE06's 2%), at worst 31% high or 66% low, and the top frequency 3%. Across 120 crystals, r²SCAN's static permittivity was typically 4% off below 20, and 21% above. Our DFT code gives the electrons' response and force constants. A repeat uses VASP. Our own scripts take slopes where runs give only forces or Berry phases, impose symmetry and sum rules, find the modes, and apply Gonze and Lee's formulas."}, "caution": "Some of these results are doubtful; see the notes after them.", "values": {"electronic_permittivity": 9.95, "static_permittivity": 35.4, "refractive_index": 3.155, "birefringence": 1.025, "lowest_optical_vibration_at_Γ_in_cm⁻¹": 159, "highest_vibration_at_Γ_without_the_longitudinal_shift_in_cm⁻¹": 323, "highest_vibration_at_Γ_with_the_longitudinal_shift_in_cm⁻¹": 342}, "structure": {"cell": {"a": 3.628, "c": 5.886}, "sites": [["Zr", "1a", 0, 0, 0], ["S", "2d", "1/3", "2/3", 0.2468]], "relaxed_in": "PBEsol", "starting_structure": "a calculated one from the Materials Project"}, "notes_on_the_results": {"notes": ["Our DFT code calculated the response to a field and the vibrations at Γ by perturbation theory in PBEsol, for the relaxed crystal. The k-mesh may be coarse for the vibrations. It wasn't refined further, since a small error in their forces would change the static permittivity by under 4%.", "Electronic permittivity ε∞, with the ions held: 11.97 in the plane of a and b and 5.93 along c, with a mean of 9.95. Well below the gap and above the vibrations, the mean gives a refractive index of 3.155, and the birefringence is 1.025, with the lower index for a field along c.", "Born charges in e, as means over directions: Zr +5.32 (principal values +1.94, +7.01 and +7.01), S −2.66 (principal values −3.50, −3.50 and −0.97).", "Static permittivity, with the ions free and the cell held: 49.8 in the plane of a and b and 6.63 along c, with a mean of 35.4. Of the 25.4 that the ions add to the mean, 25.2 comes from the vibration at 159 cm⁻¹ (kinetic energy 59% S and 41% Zr). The polar vibrations' mean frequency, weighted by what each adds and taken over inverse squares, is 160 cm⁻¹.", "Optical vibrations at Γ, without the longitudinal shift, in cm⁻¹: 159* (×2), 250 (×2), 313, 323*. Those marked * are infrared-active. The lowest one's kinetic energy is 59% S and 41% Zr, and the highest one's 59% S and 41% Zr. With the field that a long polar wave brings, the highest frequency in any direction is 342 cm⁻¹."]}, "run_times": {"this_calculation": ["Our DFT code, PBEsol DFPT Γ-point phonons, permittivity and Born charges with their ground state (3 atoms, 288 k-points, 1,120-point non-uniform k-mesh for the field's response in a reduced basis): 58 s on 4 vCPUs (Intel Xeon)."]}}